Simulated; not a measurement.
{"step": "Al(C2H5)Cl* → Al(C2H5)* + Cl*", "face": "Al₃Sc(111)", "about": "Part of a network of reactions for the thermal atomic layer deposition of Al3Sc on itself. The slab was cut from the crystal at rev-vdW-DF2's lattice (a = 4.094 Å), and is 7.3 Å thick, with its lowest 50% of atoms held and Al and Sc outermost. In rev-vdW-DF2 it had the lowest surface energy of 9 endings of 5 low-index faces that aren't polar, each in its smallest cell, at chemical potentials midway between those of the film's equilibria with its two neighbouring solids. In rev-vdW-DF2's tests of this slab with Cl, CO and an adatom, a finer k-mesh than the energies' moved an energy of adsorption by up to 0.03 eV (2.3%), a wider cell (where the site was the same) by 0.04 eV (2.8%), and more held layers by 0.11 eV (7.6%), where the percentages are of those energies' mean size.", "method": "Plane-wave PAW DFT in our DFT code. rev-vdW-DF2 made the structures and vibrations, from starts that learned potentials proposed, and r²SCAN+rVV10, optB88-vdW and RPBE are single points on those structures. optB88-vdW is close kin to rev-vdW-DF2, so their agreement shows little, and RPBE has no dispersion, so it binds large fragments too weakly. A star marks what is adsorbed. Each fragment is alone in its cell on a clean face, where a film that grows is crowded and rough. Energies are electronic, with no zero-point energy unless they say so. The slab is Al48Sc16, with its lowest 32 atoms held, in a cell of 1.16 nm² by 25 Å, with a dipole correction. Its k-mesh is 2×2 shifted for structures and 3×3 shifted for energies, which are extrapolated from a Gaussian smearing of 0.2 eV. Each energy had a search for lower electronic states. rev-vdW-DF2's also tested for a magnet, and the other methods have spin only where it found one. Wavenumbers are with the slab held still, so by the reduced mass the stretch of a bond to one of its atoms is too low, by up to about half where that atom is much the lighter. Reactants and products are each at their lowest found, and apart, from runs that aren't among those timed here. Atoms count as bonded within 1.22 times the sum of their covalent radii plus 0.1 Å, and hollows of different stacking aren't told apart.", "search": "The learned potential PET-MAD began 18 scans and 40 guesses with the bonds half made, and refined the lowest, which it also tried at 24 other places. Another learned potential climbed from 32 copies of the lowest tops. DFT tried 4 of the lowest paths, and a lower one may exist. Moves between sites and conformers are taken to be faster than the step. One calculator jumped between all these structures, which is the likely cause of any warning on its trajectory's energy.", "known_errors": ["Against 15 barriers of small molecules on Ru, Rh, Ir and NiAl, derived from measurements (three are those of functionals that match molecular beams, one of them RPBE), the mean absolute error was 0.41 eV (46% of the mean size) in rev-vdW-DF2, 0.50 (55%) in r²SCAN+rVV10, 0.35 (39%) in optB88-vdW and 0.16 (18%) in RPBE. On average rev-vdW-DF2 put the 7 from the gas 0.56 eV (77%) too low, the 5 splittings on the surface 0.29 eV (31%) too low and the 3 recombinations 0.28 eV (22%) too high. In rev-vdW-DF2, 29 differences between them of over 0.2 eV (0.87 on average) were 58% off, and 86% had the right sign. So rev-vdW-DF2 missed our pass mark (0.2 eV and 25%, with differences under 50% off and 85% right in sign). RPBE met it. Trends between faces are barely tested. No measured case had a halogen, a precursor or a large ligand, or was on Mo or a silicide.", "In all 26 whole reactions that were checked against tabulated enthalpies (of metal halides, carbonyls and RuO₄), all four methods put the way from the gaseous precursor to the film too far uphill, by a mean 1.6 to 1.9 eV a molecule (47% to 57% of the mean size). Their spread doesn't show this error, and how it's shared among the steps is unknown.", "A random 162 steps were searched again on PET-MAD alone, about three times as hard and from another seed. In rev-vdW-DF2 its top was over 0.1 eV lower (about 14% of a typical barrier) in 24, and that much higher in 11. Only 10 of the lower ones were converged saddles that lead to the products, and those were at most 0.5 eV lower.", "As a test of the program alone, VASP made r²SCAN+rVV10 single points on the same structures for 1099 steps of smaller fragments without spin. Its barriers differed from our DFT code's by a mean 0.004 eV (0.6% of their mean size), and by at most 0.03."], "outcome": "The top is a saddle that was converged on DFT's forces, with a negative curvature along its mode. DFT relaxations from its two sides gave the structures before and after it. Those could stop at 0.05 eV/Å, so either may be a shelf and no true minimum.", "top_above_the_reactants_eV": {"rev-vdW-DF2": 0.21, "r²SCAN+rVV10": 0.21, "optB88-vdW": 0.2, "RPBE": 0.15, "range": "0.06 eV, 31% of their mean size (0.01 eV without RPBE)"}, "reaction_energy_eV": {"rev-vdW-DF2": 0.04, "r²SCAN+rVV10": 0.0, "optB88-vdW": 0.06, "RPBE": 0.06, "range": "0.06 eV, of values near zero (0.06 eV without RPBE)", "signs": "too near zero to tell"}, "rates": {"about": "By transition-state theory, at kT/h over the highest in free energy of the top and the two sides, with no tunnelling, diffusion or count of equivalent paths. Where two fragments meet, a constant is per site, and is to be multiplied by both coverages. The adsorbate's atoms vibrate harmonically on a rigid slab, with imaginary modes and those under 50 cm⁻¹ raised to that, which understates the entropy of what is loosely bound.", "°C": [200, 300, 400], "forward": {"rev-vdW-DF2_zero_point_change_to_the_top_eV": -0.01, "rev-vdW-DF2_prefactor_over_the_top_at_300_°C_per_s": "4.6e+12", "log10_rate_constant_per_s": {"rev-vdW-DF2": [10.5, 10.9, 11.2], "r²SCAN+rVV10": [10.5, 10.9, 11.2], "optB88-vdW": [10.6, 10.9, 11.2], "RPBE": [11.1, 11.4, 11.6], "range": [0.6, 0.5, 0.4], "range_without_RPBE": [0.1, 0.0, 0.0]}}, "backward": {"rev-vdW-DF2_zero_point_change_to_the_top_eV": -0.01, "rev-vdW-DF2_prefactor_over_the_top_at_300_°C_per_s": "3.9e+12", "log10_rate_constant_per_s": {"rev-vdW-DF2": [10.9, 11.2, 11.4], "r²SCAN+rVV10": [10.5, 10.8, 11.1], "optB88-vdW": [11.1, 11.4, 11.6], "RPBE": [11.6, 11.8, 11.9], "range": [1.1, 1.0, 0.8], "range_without_RPBE": [0.6, 0.6, 0.5]}}}, "in_rev-vdW-DF2": {"apart": {"Al(C2H5)Cl*": "Al to 2 Al and 1 Sc; Cl to 1 Sc", "Al(C2H5)*": "Al to 3 Al", "Cl*": "Cl to 1 Al and 1 Sc"}, "along_the_path": {"before": {"eV_against_the_top_on_the_structures_mesh": -0.22, "parting_Al1–Cl9_Å": 2.28, "bonded": "Al to 2 Al and 1 Sc; Cl to 1 Sc"}, "top": {"eV_against_the_top_on_the_structures_mesh": 0.0, "parting_Al1–Cl9_Å": 3.11, "bonded": "Al to 3 Al and 1 Sc; Cl to 1 Sc"}, "after": {"eV_against_the_top_on_the_structures_mesh": -0.02, "parting_Al1–Cl9_Å": 3.73, "bonded": "Al to 3 Al; Cl to 1 Sc"}}, "at_the_top": {"bonds_to_the_slab_Å": {"Al1–Al(s)": [2.58, 2.59, 2.76], "Al1–Sc(s)": [3.4], "Cl9–Sc(s)": [2.38]}, "own_bonds_Å": {"Al1–C2": 1.98, "C2–H3": 1.1, "C2–H4": 1.1, "C2–C5": 1.53, "C5–H6": 1.1, "C5–H7": 1.1, "C5–H8": 1.1}, "bader_charge_e": -0.37, "bader_charges_e": {"Al1": 0.97, "C2": -0.65, "H3": 0.01, "H4": -0.01, "C5": 0.04, "H6": -0.03, "H7": -0.01, "H8": 0.0, "Cl9": -0.69}, "work_function_eV": {"clean": 4.43, "with_it": 4.64}, "d_band_centre_of_the_bonded_atoms_when_clean_eV": 1.95, "largest_move_of_a_slab_atom_Å": 0.37, "wavenumbers_cm-1": "50i 25 38 54 82 101 133 185 216 256 273 588 603 901 928 978 1147 1210 1361 1390 1442 1452 2925 2929 2970 2980 3002", "structure_Å": "Al1 0.00 0.00 1.76; C2 0.25 0.31 3.70; H3 0.09 -0.66 4.20; H4 1.30 0.58 3.85; C5 -0.69 1.38 4.26; H6 -0.54 2.35 3.77; H7 -0.53 1.53 5.34; H8 -1.75 1.10 4.13; Cl9 -2.63 -1.48 2.54; Sc(s) -2.61 -1.50 0.17; Al(s) 0.28 -1.69 -0.17; Al(s) -1.32 1.10 -0.18; Al(s) 1.78 1.03 -0.07"}}, "run_times": ["a search for a fragment's poses with the learned potential PET-MAD (73 atoms): 379 s on 16 vCPUs (AMD EPYC).", "a search for a step's saddles with the learned potential PET-MAD (73 atoms): 507 s on 16 vCPUs (AMD EPYC).", "rev-vdW-DF2 search for a saddle and its ends in our DFT code, with the learned potential PET-MAD choosing the steps, 2 runs (73 atoms): 393 to 484 s each on 16 vCPUs (AMD EPYC, Intel Xeon).", "rev-vdW-DF2 relaxation of a slab in our DFT code (64 atoms): 17 s on 16 vCPUs (AMD EPYC).", "rev-vdW-DF2 single point on a slab in our DFT code, with a search for lower electronic states, 3 runs (64 to 73 atoms): 14 to 356 s each on 16 vCPUs (AMD EPYC, Intel Xeon).", "r²SCAN+rVV10 single point on a slab in our DFT code, with a search for lower electronic states, 2 runs (64 to 73 atoms): 59 to 63 s each on 16 vCPUs (AMD EPYC).", "optB88-vdW single point on a slab in our DFT code, with a search for lower electronic states, 2 runs (64 to 73 atoms): 23 to 34 s each on 16 vCPUs (AMD EPYC).", "RPBE single point on a slab in our DFT code, with a search for lower electronic states, 2 runs (64 to 73 atoms): 12 to 20 s each on 16 vCPUs (AMD EPYC).", "searches for saddles and their ends with a learned potential, and not DFT (73 atoms): 24 s on one shared H100.", "rev-vdW-DF2 force constants of an adsorbate by finite differences in our DFT code, 2 runs (73 atoms): 212 to 244 s each on 16 vCPUs (AMD EPYC)."]}